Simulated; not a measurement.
{"formula": "C9H10ClNO3S", "space_group": "P-1", "property": "refractive index and optical absorption", "method": {"name": "r²SCAN+rVV10 by independent particles, moved to HSE06's gap, without excitons, local fields, phonons or spin–orbit coupling", "program": "dft", "known_error": "In our tests on three crystals of molecules or rare-gas atoms the refractive index was 6 to 9% too high, partly because their relaxed cells are denser than the measured ones."}, "notes": ["Local fields, which are strong in a molecule or a molecular ion, would lower the index most along its bonds, and can halve the birefringence, though they hardly changed a carbonate's.", "The onsets rest on HSE06's gap, which is too narrow in such crystals, and leave out excitons, which lower a real edge and so take back much of that error, or reverse it. In our two tests, that gap lay 0.3 and 0.4 eV above the measured edge of absorption.", "Coordinates of k are in the reciprocal axes of the conventional cell.", "The remaining notes are on the crystal's structure and ground state.", "In a crystal of molecules, the gap in r²SCAN+rVV10 was typically 35 to 45% narrower than by G₀W₀ in our tests."], "values": {"refractive_index_at_long_wavelengths": 1.73, "electronic_permittivity": 2.99, "refractive_index_at_589_nm": 1.76, "refractive_index_at_589_nm_by_polarisation": {"at 20° from b": 1.61, "at 40° from a": 1.78, "at 27° from c": 1.9}, "birefringence_at_long_wavelengths": 0.262, "birefringence_at_589_nm": 0.289, "abbe_number": 30, "onset_of_direct_absorption_at_1_per_μm_eV": 4.96, "onset_above_band_gap_eV": 0.25, "onset_of_direct_absorption_at_10_per_μm_eV": 5.04, "direct_absorption_at_589_nm_per_μm": 0, "efficiency_of_an_ideal_solar_cell_0.5_μm_thick_by_direct_absorption_percent": 0.0}, "structure": {"cell": {"a": 7.267, "b": 7.343, "c": 10.415, "alpha": 92.82, "beta": 109.84, "gamma": 103.5}, "sites": [["C", "2i", -0.0069, 0.229, 0.4577], ["C", "2i", 0.0125, 0.3607, 0.6791], ["C", "2i", 0.1084, 0.3245, 0.5888], ["C", "2i", 0.1993, 0.6967, 0.3581], ["C", "2i", 0.2171, 0.8276, 0.5829], ["C", "2i", 0.2741, 0.1831, 0.9431], ["C", "2i", 0.3102, 0.7897, 0.4921], ["C", "2i", 0.3115, 0.6646, 0.2658], ["C", "2i", 0.2988, 0.0547, 0.0529], ["H", "2i", 0.0663, 0.1989, 0.3873], ["H", "2i", 0.1295, 0.3448, 0.0272], ["H", "2i", 0.2342, 0.6824, 0.1594], ["H", "2i", 0.2182, 0.9105, 0.0025], ["H", "2i", 0.272, 0.3723, 0.6231], ["H", "2i", 0.3076, 0.9028, 0.6853], ["H", "2i", 0.3314, 0.5214, 0.2639], ["H", "2i", 0.4615, 0.764, 0.3027], ["H", "2i", 0.4743, 0.8344, 0.525], ["H", "2i", 0.4596, 0.0635, 0.1005], ["O", "2i", 0.0746, 0.6104, 0.8904], ["O", "2i", 0.3345, 0.1536, 0.8505], ["O", "2i", 0.3705, 0.5639, 0.8398], ["N", "2i", 0.1838, 0.3249, 0.9508], ["S", "2i", 0.1719, 0.4863, 0.842], ["Cl", "2i", 0.2092, 0.1037, 0.1873]], "relaxed_in": "r²SCAN+rVV10", "starting_structure": "a measured one from the Crystallography Open Database"}, "ground_state": {"method": "r²SCAN+rVV10", "program": "dft", "energy_above_hull_meV_per_atom": 267, "magnetic_order": "none"}, "notes_on_the_results": {"notes": ["Every transition is moved up by 0.78 eV, which makes the least direct gap 4.73 eV, as in HSE06. That is also its band gap, to within 0.02 eV.", "The transition across r²SCAN+rVV10's least direct gap, at the zone-boundary point k = (−0.5, 0.5, 0.5), is forbidden or nearly so: its Kane energy 2|p|²/m is under 0.01 eV. The first transition at that point whose mean Kane energy is 1 eV or more lies 0.42 eV higher.", "Some polarisation reaches 1 per μm at 4.79 eV, and at 5.25 eV all of them do, a spread of 0.47 eV. The first polarisation lies at 18° from a and the last at 25° from b, 77° apart.", "Up to 12 eV, the mean ε₂, smoothed by 0.1 eV, has 7 peaks, of which the lowest in energy and the most prominent are 2.8 at 5.2 eV, 2.7 at 5.6 eV, 1.2 at 7.4 eV and 3.1 at 10.8 eV.", "The remaining notes are on the crystal's structure and ground state.", "Its volume ends 6% smaller than in the measured structure from which it began. The calculation leaves out thermal and zero-point expansion."]}, "run_times": {"this_property": ["HSE06 single point with band energies (50 atoms, 12 k-points, bands at 4 k-points): 27 s on 16 vCPUs (AMD EPYC).", "r²SCAN+rVV10 single point with independent-particle optics (50 atoms, 40 k-points, 204 bands, k·p interpolation between the k-points): 42 s on 16 vCPUs (AMD EPYC).", "r²SCAN+rVV10 single point with independent-particle optics (50 atoms, 40 k-points, 1 k-point for the optics, 76 empty bands): 21 s on 16 vCPUs (AMD EPYC).", "Together these used 24 vCPU-minutes."]}}